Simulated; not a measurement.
{"title": "A matched pair for the selective deposition of Mo: MoCl₅, with SiMe₂(nBu)(NMe₂) as the inhibitor, on TiN(100) and on Al₂O₃", "precursor": "MoCl₅ [molybdenum pentachloride]", "inhibitor": "SiMe₂(nBu)(NMe₂) [butyl(dimethylamino)dimethylsilane]", "co-reactant": "H₂ [hydrogen]", "series": ["Selective deposition: MoCl₅ [molybdenum pentachloride], after each inhibitor, on two surfaces. The first is bare TiN(100), and the second is amorphous Al₂O₃ with 7.2 OH per nm²"], "method": "Plane-wave PAW DFT, on periodic slabs. Learned potentials quenched any glass and proposed the poses and paths, and r²SCAN+rVV10 refined the lowest, so it gives the structures, bond lengths and charges. The other functionals' energies are single points on those structures, with hybrids only where the slab has a gap. A lower pose or path may exist, and only a few sorts of first reaction were searched. On a layer those were up to three sorts at what is left of the surface, and one attack on the inhibitor.", "known_errors": "Such calculations failed our test of whether they predict a measured selectivity. A kinetic rule, which we fixed beforehand, turned their energies into a call of growth on one surface, on the other, or with no selectivity. It was right for 22 of 50 published cases (44%), where always saying “no selectivity” is right for 25. Of the 25 selective cases it got 6 and had 3 backwards, and it called 9 of the other 25 selective. Where all the functionals agreed it was right for 19 of 38. On 24 further cases it got 11, as does that same guess. This tests the slabs, the energies and that rule together, and says nothing of any one energy's accuracy. The simpler comparisons of rates that are given here weren't tested themselves, and neither they nor the methods' agreement should be read as a forecast of whether or where a film grows. Each surface is one small, ideal patch, which is taken to stay as it is. A rate is that of the most reactive site that was found, however scarce, so a face with few such sites can seem as reactive as one with many. Steps, grain boundaries, dirt, later reactions, the precursor's decomposition in the gas and the growth of nuclei are left out, so a ratio of first steps' rates isn't a film's selectivity. This method's transition states missed our check against measurements: r²SCAN+rVV10 put 18 of 19, mostly of small molecules on silicon and metals, lower against the gas than experiments do, and was off by 0.38 eV on average (76% of their mean size, or 3.7 decades in a rate at 250 °C), and rev-vdW-DF2 by 0.30 eV (59%). A second check judged r²SCAN+rVV10's mean errors by pass marks that we fixed beforehand. Its measurements are mostly of small molecules, and its desorptions mostly of weakly bound ones, near 200 K. The 55 free-energy barriers to desorption from metals were 22% off, mostly too high, which passes, but is no better than guessing one value for all (rev-vdW-DF2 was 30% off, mostly too low, and misses). Without Au and Ag r²SCAN+rVV10's error is 32%, which would miss. The 31 on bare oxides and graphite were 18% off, which passes (rev-vdW-DF2 was 29% off, and misses). The 20 prefactors of desorption were 1.5 decades off, mostly too high, which only just passes, but is no better than guessing one value for all. The 16 free-energy barriers to a first reaction on metals were 26% off, mostly too low, which misses (rev-vdW-DF2 was 26% off, mostly too low, and misses). The 14 free-energy barriers to a layer's decomposition on metals were 51% off, mostly too high, which misses, and is no better than guessing one value for all (rev-vdW-DF2 was 50% off, and misses). The worst was four times too high, in a perfect layer that left its fragments no free site, and 3 more layers gave no value. The 10 chances that a precursor reacts at a collision were 4.2 decades off, too high in 8, which misses, and is no better than guessing one value for all (rev-vdW-DF2 was 4.0 decades off, too high in 8, and misses). About half of those references are our estimates from the dose that saturates a face, whereas the calculation is for its best site. The 12 chances that H₂ or CH₄ reacts at a collision with a metal were 1.6 decades off, too high in 12, which passes (rev-vdW-DF2 was 1.0 decades off, too high in 10, and passes). The 43 full layers' densities were 27% off, which misses. On metals the outcome was right for 42 of 43 molecules that react on heating, and 18 of 27 that leave whole, which misses. Another 5 of its slowest cases hadn't ended. No rate was checked for a precursor of Mo, Ru or Hf, on a native oxide, or for any precursor on a layer. The Al₂O₃ slab isn't in its lowest form. The values here count from the slab as it was prepared, unless they say otherwise.", "definitions": "Energies are electronic ones, in eV, with no zero-point term. A binding energy, a top and a reaction energy count from the surface and the molecule apart, and are negative where they lie lower. A reaction's top is its highest saddle, or what stands in for one, and its products may lie higher still. Its barrier is that top above the whole molecule's bound state, as it's given. No barrier was searched between that state and the gas or a path's start, so the desorption barrier is taken as the binding's size. A reaction's values are those of the site where its path was followed, and its product may lie lower at another. A table of the fastest reaction's rates takes each method's own fastest at each temperature. But on a layer each reaction's way in from the gas was followed too, and gives the top where it's the harder step. A layer's loss counts from the intact layer, with any co-reactant apart. It's that of one of the better-held molecules, so a weaker one may go sooner, and the last ones later. A method that has no value for it is given r²SCAN+rVV10's in the fates. Those and the uptakes are a freshly dosed layer's, before any co-reactant. A star marks what is bound to the surface, and ·H a molecule or ligand that has taken up a hydrogen.", "rates": {"about": "Rates are by transition-state theory, from each named method's energies on r²SCAN+rVV10's structures, with a value for each temperature. The spread is the range of the methods' logarithms. rev-vdW-DF2 and optB88-vdW are close kin, so their agreement shows little. Gases are ideal, with their translation, rigid rotation, symmetry number and spin. Calculated vibrations are r²SCAN+rVV10's harmonic ones, of the whole molecule and of the surface's light atoms that it engages. A small imaginary one counts as real, and any under 50 cm⁻¹ is raised to that. Vibrations from the clean face are r²SCAN+rVV10's harmonic ones for the same sort of state without the inhibitor, so they leave out any entropy that crowding takes. Estimated vibrations come from a rule of ours, which turns a gas's rigid motions into soft vibrations and is fitted to calculated ones, so their prefactors are only typical ones. On 919 calculated states, most of them outside that fit, it misses the free energy's thermal part by 12% on average (about 13-fold in a rate at 280 °C), and by far more with bulky ligands, so it's shifted to match a like calculated state where there is one. Every site is taken to cover 0.2 nm², to match the calculated one, to ignore its neighbours and to trap each molecule that strikes it while it's empty. Desorption follows from that by detailed balance. “At once” marks a constant over kT/h, about 10¹³ s⁻¹, where this theory fails and no spread is given. A reaction's rate is how fast an unreacted site is converted for good, if that were its only reaction. A product can fall back until its by-product leaves, or until a further step uses it up, which is assumed to take a second. Only the time that a site spends unreacted is counted, so a rate can exceed that step's. A layer's group that leaves as a molecule counts as lost only once it's in the gas. An H atom that splits off an arriving molecule on a metal is assumed not to return. The rate includes the wait for a molecule, so it can't exceed the collisions, and methods that all reach that limit may still differ on the barrier. Tunnelling, other conformers and a weakly bound molecule's free gliding are left out, so the spread isn't the whole error. These are single steps on an ideal face, and not rates of growth.", "celsius": [250, 400, 550], "pressures_Pa": {"precursor": 10, "inhibitor": 100, "co-reactant": 100}}, "surfaces": {"TiN(100)": {"is": "bare TiN(100)", "work_function_eV": {"r²SCAN+rVV10": 2.79}}, "Al₂O₃": {"is": "amorphous Al₂O₃ with 7.2 OH per nm²", "note": "This is one patch of 1.1 nm² of one glass, whose sites differ from each other and from other patches'.", "its_form_here": "These are the values of another form of the surface, 0.15 eV below the prepared one in r²SCAN+rVV10, to which it relaxed once a molecule was taken off.", "slab's_band_edges_from_the_vacuum_eV": {"r²SCAN+rVV10": {"highest_filled": -6.02, "lowest_empty": -1.62}, "HSE06-D3(BJ)": {"highest_filled": -6.81, "lowest_empty": -1.44}}}}, "precursor_on_the_clean_surfaces": {"TiN(100)": {"cell": "1.16 nm², 104 atoms before the gas, 3×3 k-points and 510 eV", "whole_molecule": {"held_by": "4 bonds between its Cl and the face's Ti and 1 bond between its Mo and the face's N", "shortest_distances_Å": {"its Cl to the face's Ti": 2.42, "its Mo to the face's N": 2.23}, "its_most_stretched_bond": "Mo–Cl, by 10%", "bader_charge_of_the_bound_molecule_e": -1.43, "binding_energy_eV": {"r²SCAN+rVV10": -6.57, "rev-vdW-DF2": -5.69, "optB88-vdW": -5.89, "spread": "0.88 eV (13%)"}, "vibrations": "calculated", "desorption": {"log10_prefactor_per_second_at_400_C": 18.9, "log10_rate_constant_per_second": {"r²SCAN+rVV10": [-43.1, -29.3, -20.5], "rev-vdW-DF2": [-34.6, -22.7, -15.1], "optB88-vdW": [-36.6, -24.2, -16.4], "spread": [8.5, 6.6, 5.4]}}}, "fastest_reaction_by_r²SCAN+rVV10_at_400_C": {"equation": "MoCl₅ → MoCl₄* + Cl*", "doubts": ["Some of these results are doubtful; see the notes after them."], "sort": "scission of its Mo–Cl bond", "lengths_at_its_top_Å": {"Mo–Cl, parting": 3.46}, "bader_charge_of_the_gas's_atoms_at_its_end_e": -1.78, "top_eV": {"r²SCAN+rVV10": -5.63, "rev-vdW-DF2": -4.83, "optB88-vdW": -5.07, "spread": "0.80 eV (14%)"}, "reaction_energy_eV": {"r²SCAN+rVV10": -6.79, "rev-vdW-DF2": -5.97, "optB88-vdW": -6.19, "spread": "0.82 eV (12%)"}, "vibrations": "calculated", "log10_prefactor_per_second_at_400_C": 12.8, "notes_on_the_results": {"doubts": ["By r²SCAN+rVV10 at 400 °C its product mostly falls back, so its rate rests on the assumed further step, and would be higher if that is quicker."]}}}}, "inhibitor_on_the_clean_surfaces": {"TiN(100)": {"cell": "1.16 nm², 104 atoms before the gas, 3×3 k-points and 510 eV", "doubts": ["Some of these results are doubtful; see the notes after them."], "whole_molecule": {"held_by": "1 bond between its N and the face's Ti", "shortest_distances_Å": {"its N to the face's Ti": 2.55}, "its_most_stretched_bond": "Si–N, by 3%", "bader_charge_of_the_bound_molecule_e": -0.1, "binding_energy_eV": {"r²SCAN+rVV10": -1.53, "rev-vdW-DF2": -1.24, "optB88-vdW": -1.51, "spread": "0.29 eV (19%)"}, "vibrations": "calculated", "desorption": {"log10_prefactor_per_second_at_400_C": 20.2, "log10_rate_constant_per_second": {"r²SCAN+rVV10": [6.5, 9.6, 11.5], "rev-vdW-DF2": [9.3, 11.8, "at once"], "optB88-vdW": [6.7, 9.8, 11.7], "spread": [2.8, null]}}}, "fastest_reaction_by_r²SCAN+rVV10_at_400_C": {"equation": "SiMe₂(nBu)(NMe₂) → C₈H₂₀NSi* + H*, by C–H scission, on the face's metal atoms", "doubts": ["Some of these results are doubtful; see the notes after them."], "sort": "scission of one of its C–H bonds on the face's metal atoms", "lengths_at_its_top_Å": {"C–H, parting": 1.67}, "bader_charge_of_the_gas's_atoms_at_its_end_e": -1.13, "barrier_eV": {"r²SCAN+rVV10": 1.52, "rev-vdW-DF2": 1.53, "optB88-vdW": 1.55, "spread": "0.03 eV (2%)"}, "top_eV": {"r²SCAN+rVV10": -0.01, "rev-vdW-DF2": 0.29, "optB88-vdW": 0.04, "spread": "0.30 eV"}, "reaction_energy_eV": {"r²SCAN+rVV10": -1.37, "rev-vdW-DF2": -0.84, "optB88-vdW": -1.2, "spread": "0.53 eV (39%)"}, "vibrations": "calculated", "log10_prefactor_per_second_at_400_C": 12.4, "notes_on_the_results": {"doubts": ["By r²SCAN+rVV10 at 400 °C its H could return within a second, so its rate holds only if that H is carried off.", "On its path the molecule comes near its periodic image, so the values include that contact."]}}, "log10_rate_of_the_fastest_reaction_per_site_per_second": {"r²SCAN+rVV10": [-2.3, -2.4], "rev-vdW-DF2": [-5.0, -4.6, -4.2], "optB88-vdW": [-2.6, -2.7, -2.7]}, "other_reactions": [{"equation": "SiMe₂(nBu)(NMe₂) → C₈H₂₀NSi* + H*, by C–H scission, with the H going to the face's N", "doubts": ["Some of these results are doubtful; see the notes after them."], "r²SCAN+rVV10": {"reaction_energy_eV": -0.71}, "notes_on_the_results": {"doubts": ["At 400 °C its product mostly falls back.", "On its path the molecule comes near its periodic image, so the values include that contact."]}}, {"equation": "SiMe₂(nBu)(NMe₂) → SiMe₂(nBu)* + NMe₂*", "doubts": ["Some of these results are doubtful; see the notes after them."], "r²SCAN+rVV10": {"reaction_energy_eV": -0.62}, "notes_on_the_results": {"doubts": ["At 400 °C its product mostly falls back.", "On its path the molecule comes near its periodic image, so the values include that contact.", "Its reaction energy is that of a lower form of the product, to which no way was calculated."]}}], "notes_on_the_results": {"doubts": ["The bound molecule comes within 2.4 Å of its periodic image, so its energy includes that contact."]}}, "Al₂O₃": {"cell": "2.22 nm², 222 atoms before the gas, 1×1 k-points and 540 eV", "whole_molecule": {"held_by": "1 bond between its N and the face's Al", "shortest_distances_Å": {"its N to the face's Al": 2.11}, "its_most_stretched_bond": "Si–N, by 6%", "bader_charge_of_the_bound_molecule_e": 0.03, "binding_energy_eV": {"r²SCAN+rVV10": -1.42, "rev-vdW-DF2": -1.25, "optB88-vdW": -1.59, "HSE06-D3(BJ)": -1.47, "ωB97M-V": -1.57, "spread": "0.34 eV (24%)"}, "vibrations": "calculated", "desorption": {"log10_prefactor_per_second_at_400_C": 20.7, "log10_rate_constant_per_second": {"r²SCAN+rVV10": [8.9, 11.5, 13.2], "rev-vdW-DF2": [10.5, 12.8, "at once"], "optB88-vdW": [7.2, 10.2, 12.1], "HSE06-D3(BJ)": [8.4, 11.2, 12.9], "ωB97M-V": [7.4, 10.4, 12.3], "spread": [3.3, 2.6, null]}}}, "fastest_reaction_by_r²SCAN+rVV10_at_400_C": {"equation": "O–H* + SiMe₂(nBu)(NMe₂) → O–SiMe₂(nBu)* + HNMe₂", "doubts": ["Some of these results are doubtful; see the notes after them."], "sort": "exchange of its NMe₂ with the face's O–H", "lengths_at_its_top_Å": {"O–H, parting": 2.31, "H–N, forming": 1.03, "Si–O, forming": 1.84}, "barrier_eV": {"r²SCAN+rVV10": 0.99, "rev-vdW-DF2": 0.94, "optB88-vdW": 1.01, "HSE06-D3(BJ)": 1.01, "ωB97M-V": 1.11, "spread": "0.17 eV (17%)"}, "top_eV": {"r²SCAN+rVV10": -0.44, "rev-vdW-DF2": -0.31, "optB88-vdW": -0.59, "HSE06-D3(BJ)": -0.46, "ωB97M-V": -0.46, "spread": "0.28 eV (64%)"}, "reaction_energy_with_the_by_product_in_the_gas_eV": {"r²SCAN+rVV10": -1.19, "rev-vdW-DF2": -1.07, "optB88-vdW": -1.29, "HSE06-D3(BJ)": -1.29, "ωB97M-V": -1.24, "spread": "0.22 eV (18%)"}, "desorption_barrier_of_the_by_product_eV": {"r²SCAN+rVV10": 0.41, "rev-vdW-DF2": 0.37, "optB88-vdW": 0.49, "HSE06-D3(BJ)": 0.43, "ωB97M-V": 0.42, "spread": "0.12 eV (29%)"}, "vibrations": "calculated", "log10_prefactor_per_second_at_400_C": 12.1, "notes_on_the_results": {"doubts": ["Another proposed path, which might be lower, came to nothing in DFT."]}}, "log10_rate_of_the_fastest_reaction_per_site_per_second": {"r²SCAN+rVV10": [-1.0, -1.6, -1.9], "rev-vdW-DF2": [-2.2, -2.5, -2.7], "optB88-vdW": [0.5, -0.5, -1.0], "HSE06-D3(BJ)": [-0.8, -1.4, -1.8], "ωB97M-V": [-0.7, -1.4, -1.8], "spread": [2.7, 2.0, 1.7]}, "other_reactions": [{"equation": "SiMe₂(nBu)(NMe₂) → SiMe₂(nBu)* + NMe₂*", "r²SCAN+rVV10": {"reaction_energy_eV": 0.01}, "notes_on_the_results": {"doubts": ["At 400 °C its product mostly falls back."]}}]}}, "inhibitor_layers": {"TiN(100)": {"form": "a layer of SiC₈H₂₀N from SiMe₂(nBu)(NMe₂), held by C–Ti and N–Ti bonds (SiMe₂(nBu)(NMe₂) → SiC₈H₂₀N* + ½ H₂)", "molecules_in_the_cell": 3, "molecules_per_nm2": 1.7, "height_Å": 6.1, "bonds_to_the_face": {"C–Ti": {"for_each_molecule": 1.0, "mean_Å": 2.22}, "N–Ti": {"for_each_molecule": 1.0, "mean_Å": 2.45}}, "share_of_the_face_hidden_from_above": 0.88, "widest_opening_from_above_Å": 2.2, "widest_opening_with_one_missing_Å": 6.0, "energy_of_adding_the_first_eV": {"r²SCAN+rVV10": -1.32, "rev-vdW-DF2": -0.94, "optB88-vdW": -1.22, "spread": "0.38 eV (29%)"}, "notes_on_the_results": {"doubts": ["By r²SCAN+rVV10 this form wouldn't be taken up in 100 s at 100 Pa and then stay for a second, between 100 and 300 °C, so the layer may not form."]}}, "Al₂O₃": {"form": "a layer of SiC₆H₁₅ from SiMe₂(nBu)(NMe₂), held by Si–O bonds, in place of some of the face's H (SiMe₂(nBu)(NMe₂) + H* → SiC₆H₁₅* + C₂H₇N)", "molecules_in_the_cell": 3, "molecules_per_nm2": 2.7, "height_Å": 5.5, "bonds_to_the_face": {"Si–O": {"for_each_molecule": 1.0, "mean_Å": 1.64}}, "share_of_the_face_hidden_from_above": 0.95, "widest_opening_from_above_Å": 0.9, "widest_opening_with_one_missing_Å": 3.7, "face's_protons_left_in_the_cell": {"O–H": 5}, "energy_of_adding_the_first_eV": {"r²SCAN+rVV10": -1.36, "rev-vdW-DF2": -1.24, "optB88-vdW": -1.48, "HSE06-D3(BJ)": -1.48, "ωB97M-V": -1.41, "spread": "0.24 eV (18%)"}, "loss_by_heat": {"equation": "C₆H₁₅OSi* + H* → C₆H₁₆OSi", "doubts": ["Some of these results are doubtful; see the notes after them."], "top_eV": {"r²SCAN+rVV10": 0.44, "rev-vdW-DF2": 0.36, "optB88-vdW": 0.36, "HSE06-D3(BJ)": 0.47, "ωB97M-V": 0.53, "spread": "0.17 eV (39%)"}, "reaction_energy_with_the_by_product_in_the_gas_eV": {"r²SCAN+rVV10": 1.52, "rev-vdW-DF2": 1.29, "optB88-vdW": 1.64, "HSE06-D3(BJ)": 1.66, "ωB97M-V": 1.66, "spread": "0.37 eV (24%)"}, "vibrations": "calculated", "log10_rate_per_molecule_per_second": {"r²SCAN+rVV10": [6.0, 9.0, 10.5], "rev-vdW-DF2": [8.2, 10.5, 11.3], "optB88-vdW": [4.8, 8.1, 10.1], "HSE06-D3(BJ)": [4.7, 8.0, 9.9], "ωB97M-V": [4.6, 7.9, 9.8], "spread": [3.6, 2.6, 1.5]}, "notes_on_the_results": {"doubts": ["The layer is crowded, in that its weakest molecule gains 0.4 eV less than a lone one in r²SCAN+rVV10. Any one molecule's loss can relieve that, so a fast loss may only thin the layer."]}}, "loss_by_H₂": {"equation": "C₆H₁₅OSi* + H₂ → C₆H₁₆OSi + H*", "doubts": ["Some of these results are doubtful; see the notes after them."], "top_eV": {"r²SCAN+rVV10": 1.79, "rev-vdW-DF2": 1.78, "optB88-vdW": 1.85, "HSE06-D3(BJ)": 1.75, "ωB97M-V": 1.85, "spread": "0.10 eV (6%)"}, "reaction_energy_with_the_by_product_in_the_gas_eV": {"r²SCAN+rVV10": 2.24, "rev-vdW-DF2": 2.08, "optB88-vdW": 2.49, "HSE06-D3(BJ)": 2.22, "ωB97M-V": 2.32, "spread": "0.41 eV (18%)"}, "vibrations": "calculated", "log10_rate_per_molecule_per_second": {"r²SCAN+rVV10": [-14.4, -10.4, -7.9], "rev-vdW-DF2": [-14.3, -10.4, -7.9], "optB88-vdW": [-15.1, -10.9, -8.3], "HSE06-D3(BJ)": [-14.1, -10.2, -7.7], "ωB97M-V": [-15.1, -10.9, -8.3], "spread": [1.0, 0.7, 0.6]}, "notes_on_the_results": {"doubts": ["The layer is crowded, in that its weakest molecule gains 0.4 eV less than a lone one in r²SCAN+rVV10. Any one molecule's loss can relieve that, so a fast loss may only thin the layer."]}}}}, "precursor_on_a_full_layer": {"TiN(100)": "It wasn't calculated, since this layer isn't shown to stay at any of these temperatures, by any of the methods.", "Al₂O₃": {"note": "These take the layer as given, though r²SCAN+rVV10 doesn't show it to stay at 250 or 400 or 550 °C.", "doubts": ["Some of these results are doubtful; see the notes after them."], "not_searched": ["The products of scission of its Mo–Cl bond didn't keep their bonds as DFT relaxed them."], "whole_molecule": {"held_by": "no bond or hydrogen bond, going by distances", "shortest_distances_Å": {"its Cl to an inhibitor's H": 2.78}, "height_of_its_Mo_above_the_undisturbed_layer's_highest_heavy_atom_Å": -0.1, "bader_charge_of_the_bound_molecule_e": -0.05, "binding_energy_eV": {"r²SCAN+rVV10": -0.64, "rev-vdW-DF2": -0.57, "optB88-vdW": -0.83, "HSE06-D3(BJ)": -0.72, "spread": "0.26 eV (41%)"}, "vibrations": "estimated", "desorption": {"log10_prefactor_per_second_at_400_C": 16.5, "log10_rate_constant_per_second": {"r²SCAN+rVV10": [11.7, 12.8, "at once"], "rev-vdW-DF2": [12.4, "at once", "at once"], "optB88-vdW": [9.9, 11.4, 12.3], "HSE06-D3(BJ)": [11.0, 12.3, 13.0], "spread": [2.5, null, null]}}}, "log10_rate_of_the_fastest_reaction_per_site_per_second": {"r²SCAN+rVV10": [-12.4, -9.8, -8.1], "rev-vdW-DF2": [-13.1, -10.3, -8.5], "optB88-vdW": [-11.1, -8.8, -7.3], "HSE06-D3(BJ)": [-11.1, -8.8, -7.3], "spread": [2.0, 1.5, 1.2]}, "notes_on_the_results": {"doubts": ["D3's coefficients for Mo switch near these structures, by a step of about 0.12 eV for each such atom, so HSE06-D3(BJ)'s values are less sure."]}}}, "precursor_on_a_layer_with_one_molecule_missing": {"TiN(100)": "It wasn't calculated, since this layer isn't shown to stay at any of these temperatures, by any of the methods.", "Al₂O₃": {"note": "These take the layer as given, though r²SCAN+rVV10 doesn't show it to stay at 250 or 400 or 550 °C.", "whole_molecule": {"held_by": "bonding of its Mo to the face's O and hydrogen bonding of its Cl to the face's H", "shortest_distances_Å": {"its Cl to the face's H": 2.23, "its Mo to the face's O": 2.17}, "height_of_its_Mo_above_the_undisturbed_layer's_highest_heavy_atom_Å": -1.3, "bader_charge_of_the_bound_molecule_e": -0.15, "binding_energy_eV": {"r²SCAN+rVV10": -1.22, "rev-vdW-DF2": -0.98, "optB88-vdW": -1.28, "HSE06-D3(BJ)": -1.32, "spread": "0.34 eV (28%)"}, "vibrations": "estimated", "desorption": {"log10_prefactor_per_second_at_400_C": 18.6, "log10_rate_constant_per_second": {"r²SCAN+rVV10": [6.8, 9.4, 11.1], "rev-vdW-DF2": [9.1, 11.2, 12.6], "optB88-vdW": [6.3, 9.0, 10.8], "HSE06-D3(BJ)": [5.9, 8.7, 10.5], "spread": [3.2, 2.5, 2.1]}}}, "log10_rate_of_the_fastest_reaction_per_site_per_second": {"r²SCAN+rVV10": [-0.1, -0.4, -0.6], "rev-vdW-DF2": [-2.6, -2.4, -2.2], "optB88-vdW": [0.2, -0.2, -0.4], "HSE06-D3(BJ)": [0.8, 0.2, 0.0], "spread": [3.4, 2.6, 2.2]}, "other_reactions": [{"equation": "MoCl₅ → MoCl₄* + Cl*", "doubts": ["Some of these results are doubtful; see the notes after them."], "r²SCAN+rVV10": {"reaction_energy_eV": -0.84}, "notes_on_the_results": {"doubts": ["At 400 °C its product mostly falls back.", "Its saddle wasn't followed down to the reactants and the products.", "The search met a form of the layer that lies 0.16 eV below the one that it was given, and its energies count from that.", "Other bonds changed too, or an inhibitor was pushed up, and the energies include that."]}}], "notes_on_the_results": {"doubts": ["The search met a form of the layer that lies 0.16 eV below the one that it was given, and its energies count from that."]}}}, "comparison": {"about": "These are calculated steps on ideal slabs, and no forecast of whether or where a film grows, even where the methods agree. A rule that we built on such steps called 22 of 50 published cases of selective deposition rightly (44%), where always saying “no selectivity” gets 25. What follows comes from the same states as the rates above. The precursor's uptake is how often an empty site gains it for at least a second. Where the bound molecule stays that long, every collision is assumed to count, less any that a calculated saddle before that state turns back. Otherwise it's the collisions times the chance of its likeliest reaction that leaves its central atom there. It has a range where a product can fall back or carry that atom off, or where the whole molecule, if it ignored its neighbours, would fill most sites but leaves within a second, as the further step that uses that state up takes a second or no time. Where r²SCAN+rVV10 has a by-product leave within that second, its calculated exit is the further step, and gives no range. By our own criterion the inhibitor stays where a lone molecule takes the layer's form within 100 s at 100 Pa, and then can't return to the gas within a second. A form that loses an H to a metal, or an acidic one to a bare metallic nitride's N or a metal's adsorbed O (whose hop to the metal is assumed), stays instead unless it's over 0.2 eV uphill in free energy, with that H adsorbed or gone as H₂ at 0.1 Pa, and always where we lack the H's energy. The layer is then taken to be complete, unless heat removes one of its molecules, or takes one over the top of a scission on a metal (other than a β hydrogen's), within a second, which may only thin it, and the precursor then has no rate. Nor has it where a form that wouldn't last crosses such a top, or loses one of two fragments other than H, sooner than it returns to the gas. Otherwise, where no form stays the surface is taken to be clean, though a few molecules may still break there, and where only another form does, whose layer wasn't calculated, the precursor has no rate. A layer is full by our own cut-off on what a further molecule gains, and a missing molecule's site is as it was before the inhibitor came. Further bonds, cross-links and reactions of a molecule's leftover ligands are left out, and only a few sorts of loss were searched. A form that has given off a by-product is assumed not to return, though on a hydroxylated oxide it might, by taking a neighbouring OH's proton.", "the_inhibitor's_fate": {"TiN(100)": {"r²SCAN+rVV10": ["reacts too slowly to stay", "reacts too slowly to stay", "reacts too slowly to stay"], "rev-vdW-DF2": ["reacts too slowly to stay", "reacts too slowly to stay", "doesn't stay"], "optB88-vdW": ["reacts too slowly to stay", "reacts too slowly to stay", "reacts too slowly to stay"]}, "Al₂O₃": {"r²SCAN+rVV10": ["thins or decomposes", "thins or decomposes", "thins or decomposes"], "rev-vdW-DF2": ["reacts too slowly to stay", "reacts too slowly to stay", "reacts too slowly to stay"], "optB88-vdW": ["thins or decomposes", "thins or decomposes", "thins or decomposes"], "HSE06-D3(BJ)": ["thins or decomposes", "thins or decomposes", "thins or decomposes"], "ωB97M-V": ["thins or decomposes", "thins or decomposes", "thins or decomposes"]}}, "log10_of_the_precursor's_uptake_on_TiN(100)_over_that_on_Al₂O₃": {"without the inhibitor": {"r²SCAN+rVV10": [0.0, 0.0, 0.0], "rev-vdW-DF2": [0.0, 0.0, 0.0], "optB88-vdW": [0.0, 0.0, 0.0], "spread": [0.0, 0.0, 0.0]}}, "at_400_C": {"the inhibitor": "By r²SCAN+rVV10, on TiN(100) the inhibitor reacts too slowly to stay, and on Al₂O₃ it thins or decomposes. On TiN(100) the inhibitor would react in about 10^2.3 s, so a longer dose or a slightly lower barrier would leave some of it. On Al₂O₃ heat removes a better-held molecule of the layer in about 10^-9 s (C₆H₁₅OSi* + H* → C₆H₁₆OSi, +1.5 eV). What that leaves can differ from the calculated gap. By rev-vdW-DF2, on Al₂O₃ it reacts too slowly to stay.", "without the inhibitor": "By r²SCAN+rVV10, on TiN(100) the precursor binds by 6.6 eV and stays, and is assumed to be taken up at every collision, which is an upper limit, as any barrier on its way in is left out. On Al₂O₃ the precursor is taken up by reacting (O–H* + MoCl₅ → O–MoCl₄* + HCl), at about 10^4 s⁻¹. On Al₂O₃ part of that reaction's way has no calculated top, so the rate may be too high. Its calculated uptake is within tenfold on the two by all 3 methods. It's over 1 s⁻¹ on both by all 3 methods."}}, "run_times": {"about": "Measured hours of all the calculations that this pair draws on, most of which other records share. A card is a GPU.", "programs": ["dft", "dft", "PET-MAD-S 1.6.0", "dft-python", "simple-dftd3 1.7"], "r²SCAN+rVV10": {"core_hours": 1770.37}, "rev-vdW-DF2": {"core_hours": 99.51}, "optB88-vdW": {"core_hours": 117.89}, "HSE06-D3(BJ)": {"core_hours": 153.98, "card_hours": 0.09}, "ωB97M-V": {"core_hours": 239.87, "card_hours": 0.05}, "searches, and other runs": {"core_hours": 740.47, "card_hours": 0.34}}}